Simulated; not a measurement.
{"formula": "Na5Ni6O12", "space_group": "P1", "property": "relaxed structure and formation energy", "method": {"name": "r²SCAN+U (U = 2.4 eV on Ni)", "program": "dft", "known_error": "On oxides and halides with a U in our tests, it missed measured formation enthalpies by 0.03 eV per atom and volumes by 1% on average. Its competing phases and elements may have used any of our builds. Put on one zero, their energies agreed within 0.13 meV per atom in nine of ten, but about one magnetic run in fifty ended in another state."}, "notes": ["A learned potential took the relaxation's first steps, and DFT finished it. No distortion of lower symmetry was looked for, except any that an order of spins or orbitals brings, so the crystal may be unstable against one.", "The hull is built from a list of measured and predicted phases of these elements, in the same method. Most of those were relaxed by a learned potential and then loosely by DFT, which in a few left the potential's cell as it was.", "The energies of the metals with a U, and of O₂, F₂ and Cl₂, each have a shift that is fitted to measured formation enthalpies.", "A label such as Na1 counts that element's sites, in the structure's order.", "The formation energy is relative to bcc Na, Ni's fitted energy and O₂'s fitted energy.", "In our tests on oxides, the gap in r²SCAN with a U missed measured ones by 0.5 eV on average, and was about as often too wide as too narrow.", "r²SCAN+U can choose the wrong magnetic order, or give one to a crystal that really has none.", "With a U, an order of the d orbitals can distort a crystal far more than it really does."], "caution": "Some of these results are doubtful; see the notes after them.", "values": {"formation_energy_eV_per_atom": -1.292, "energy_above_hull_meV_per_atom": 5, "band_gap_eV": 0.64, "density_g_per_cm3": 4.71, "volume_Å3_per_atom": 10.1, "magnetic_order": "antiferromagnetic", "kind_of_order_is_decided_in_this_method": null, "net_moment_μB_per_formula_unit": 0.0, "dimensions_of_bonding": 3, "is_polar": true, "nearest_neighbours_Å": {"Ni–O": 1.87, "Na–O": 2.25}, "neighbours": {"Na1, Na2, Na3 and Na4": "6 O at 2.25 to 2.41 Å [NaO₆ octahedron, angles 72 to 114°]", "Na5": "6 O at 2.30 to 2.51 Å [NaO₆ octahedron, angles 72 to 107°]", "Ni1": "6 O at 1.87 to 1.92 Å [NiO₆ octahedron, angles 84 to 96°]", "Ni2": "6 O (4 at 1.87 to 1.91 and 2 at 2.15 to 2.16 Å) [NiO₆ octahedron, uneven bonds, angles 83 to 97°]", "Ni3, Ni4, Ni5 and Ni6": "6 O at 1.87 to 2.16 Å [NiO₆ octahedron, uneven bonds, angles 78 to 103°]", "O1, O2, O7, O8 and O11": "3 Ni (2 at 1.88 to 1.91 and 1 at 2.15 to 2.16 Å, the nearest two 95 to 96° apart) and 3 Na at 2.31 to 2.41 Å", "O3 and O4": "3 Ni (2 at 1.87 to 1.88 and 1 at 2.12 Å, the nearest two 97° apart) and 2 Na at 2.26 to 2.37 Å", "O5 and O12": "3 Ni at 1.88 to 2.11 Å and 2 Na at 2.25 to 2.32 Å", "O6 and O9": "3 Ni at 1.90 to 1.94 Å and 2 Na at 2.28 to 2.51 Å", "O10": "3 Ni (1 at 1.90, 1 at 1.92 and 1 at 2.14 Å) and 3 Na (1 at 2.30, 1 at 2.32 and 1 at 2.33 Å)"}, "shortest_distances_of_other_pairs_Å": {"Na–Na": 2.77, "Ni–Ni": 2.8, "Na–Ni": 3.06}, "lowest_mixture_of_other_formulas": [{"formula": "NaNiO2", "space_group": "C2/m", "share_of_atoms": 0.522, "formation_energy_eV_per_atom": -1.359, "structure_is_from": "the Materials Project"}, {"formula": "Na2Ni3O6", "space_group": "C2/m", "share_of_atoms": 0.478, "formation_energy_eV_per_atom": -1.23, "structure_is_by_analogy": true}], "energy_above_that_mixture_meV_per_atom": 5}, "structure": {"cell": {"a": 5.923, "b": 6.798, "c": 6.841, "alpha": 66.57, "beta": 76.77, "gamma": 67.31}, "sites": [["Na", "1a", 0, 0, 0], ["Na", "1a", 0.1563, 0.3671, 0.6409], ["Na", "1a", 0.4793, 0.9951, 0.0057], ["Na", "1a", 0.6411, 0.3533, 0.6554], ["Na", "1a", 0.8154, 0.6822, 0.3248], ["Ni", "1a", 0.07, 0.1764, 0.325], ["Ni", "1a", 0.237, 0.5104, 0.994], ["Ni", "1a", 0.397, 0.8473, 0.6601], ["Ni", "1a", 0.5673, 0.181, 0.3275], ["Ni", "1a", 0.7392, 0.5093, 0.9914], ["Ni", "1a", 0.9014, 0.8466, 0.6584], ["O", "1a", 0.0268, 0.0782, 0.6264], ["O", "1a", 0.1098, 0.2804, 0.0232], ["O", "1a", 0.1984, 0.4, 0.2942], ["O", "1a", 0.2679, 0.6228, 0.6943], ["O", "1a", 0.3742, 0.7312, 0.9618], ["O", "1a", 0.4021, 0.9743, 0.3549], ["O", "1a", 0.5272, 0.0754, 0.6287], ["O", "1a", 0.611, 0.2803, 0.0261], ["O", "1a", 0.743, 0.382, 0.2977], ["O", "1a", 0.7678, 0.6225, 0.6847], ["O", "1a", 0.8651, 0.7368, 0.9624], ["O", "1a", 0.9311, 0.9561, 0.3584]], "relaxed_in": "r²SCAN+U (U = 2.4 eV on Ni)", "before_relaxation": {"source": "a calculated one from the Materials Project", "space_group": "P-1", "cell": {"a": 5.906, "b": 6.779, "c": 6.825, "alpha": 66.8, "beta": 76.68, "gamma": 66.93}, "sites": [["Na", "1a", 0, 0, 0], ["Na", "2i", 0.1793, 0.3231, 0.6737], ["Na", "2i", 0.3379, 0.6859, 0.3174], ["Ni", "2i", 0.0817, 0.1679, 0.3334], ["Ni", "2i", 0.2517, 0.4976, 0.9984], ["Ni", "2i", 0.4194, 0.8324, 0.6668], ["O", "2i", 0.0507, 0.0561, 0.6389], ["O", "2i", 0.0914, 0.287, 0.0313], ["O", "2i", 0.2096, 0.3974, 0.3004], ["O", "2i", 0.2901, 0.604, 0.6964], ["O", "2i", 0.3996, 0.7138, 0.9686], ["O", "2i", 0.4449, 0.9469, 0.3661]]}}, "notes_on_the_results": {"notes": ["The crystal's relaxation began in space group P-1 with 23 atoms in the primitive cell, and didn't keep that symmetry.", "Through their 6 O, Na1 to Na4 each share edges with 5 Na and 6 Ni, and corners with 6 Ni. Through its 6 O, Na5 shares edges with 4 Na and 6 Ni, and corners with 6 Ni. Through their 6 O, Ni1 and Ni4 each share edges with 5 Na and 6 Ni, and corners with 4 Na. Through their 6 O, Ni2 and Ni3 each share edges with 5 Na and 6 Ni, and corners with 5 Na. Through their 6 O, Ni5 and Ni6 each share edges with 5 Na and 6 Ni, and corners with 6 Na.", "Another structure of this formula, one from the Materials Project in space group P-1, lies 7 meV per atom above the crystal.", "Occupations of the d shells' natural orbitals, out of 1 for each spin, with U = 2.4 eV on Ni: Ni6, majority 1.00 × 3, 0.99, 0.59 and minority 1.00 × 2, 0.99, 0.36, 0.24; Ni5, majority 1.00 × 2, 0.99 × 2, 0.60 and minority 1.00 × 2, 0.99, 0.35, 0.24; Ni1, majority 1.00 × 3, 0.54, 0.53 and minority 1.00, 0.99 × 2, 0.54, 0.52; Ni4, majority 1.00 × 2, 0.99 × 2, 0.60 and minority 1.00 × 2, 0.99, 0.35, 0.25. Other sites are left out.", "The electrons with a U may settle in several states, and this is the lowest that a search found in this cell. The orbitals with a U have less symmetry than the starting structure, and the atoms were free to follow.", "Whether the band gap is direct is left open, since the calculated cell, of 46 atoms, is nearly 12 copies of a smaller one, whose bands it folds together."]}, "run_times": {"relaxation_and_ground_state": ["The learned potential PET-OMat, first guess at the structure, which DFT may not use (23 atoms): 12 s on 4 vCPUs (AMD EPYC).", "r²SCAN+U single point, 119 runs: from 6 s (23 atoms, 36 k-points, spin-polarised) to 11 min (23 atoms, 1,000 k-points, spin-polarised) on 16 vCPUs, summing to 2.3 h.", "r²SCAN+U search for the lowest filling of the orbitals, 5 runs (23 atoms, 12 k-points, spin-polarised, light settings): 59 s to 3.3 min each on 4 vCPUs (Intel Xeon), summing to 9.4 min.", "r²SCAN+U search for the lowest filling of the orbitals (46 atoms, 6 k-points, spin-polarised, light settings): 37 s on 16 vCPUs (Intel Xeon).", "r²SCAN+U relaxation, 7 runs (spin-polarised): from 79 s (23 atoms, 180 k-points, 7 steps) to 6.2 min (23 atoms, 1,000 k-points, 11 steps) on 16 vCPUs, summing to 19 min.", "r²SCAN+U relaxation, 6 runs (spin-polarised): from 52 s (23 atoms, 80 k-points, 5 steps) to 3.7 min (46 atoms, 40 k-points, 5 steps) on 16 vCPUs (Intel Xeon), summing to 14 min.", "r²SCAN+U single point, 59 runs (spin-polarised): from 19 s (23 atoms, 80 k-points, light settings) to 21 min (23 atoms, 1,000 k-points) on 16 vCPUs (Intel Xeon), summing to 97 min.", "r²SCAN+U single point, 2 runs (23 atoms): 47 s (80 k-points, light settings) and 2.9 min (48 k-points, spin-polarised) on 4 vCPUs (Intel Xeon).", "r²SCAN+U single point with band energies, 2 runs (46 atoms, 96 k-points, spin-polarised): 2.4 min (bands at 38 k-points) and 7.3 min (bands at 133 k-points) on 16 vCPUs (Intel Xeon).", "Together these used 75 vCPU-hours."]}}